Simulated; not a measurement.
{"formula": "Th2S3", "space_group": "Pnma", "property": "plasma frequency and Fermi velocity", "method": {"name": "r²SCAN", "program": "The DFT code and BoltzTraP2 26.3.1", "known_error": "In our tests on 28 metals, its plasma frequencies missed the measured ones by 13% in the median and were mostly too high, most of all in the magnets Fe and FeSn, at 1.7 and 2.6 times the measured."}, "notes": ["BoltzTraP2 interpolated the bands from 550 irreducible k-points. The sums over the Fermi surface are at 300 K, without spin–orbit coupling. The plasma frequency is Drude's, unscreened. All electrons are taken to have one mean free path λ, which isn't calculated. Correlations that make electrons heavier are left out.", "These are the figures of the magnetic order that is given, and can change much with that order."], "caution": "The crystal's structure or ground state is in some doubt; see the notes after the results.", "structure": {"cell": {"a": 10.877, "b": 3.932, "c": 10.982}, "sites": [["Th", "4c", 0.0186, 0.25, 0.1836], ["Th", "4c", 0.1955, 0.25, 0.5142], ["S", "4c", 0.1243, 0.25, 0.9444], ["S", "4c", 0.2812, 0.25, 0.2021], ["S", "4c", 0.447, 0.25, 0.8763]], "relaxed_in": "r²SCAN", "starting_structure": "a calculated one from the Materials Project"}, "values": {"plasma_frequency_eV": 1.79, "rms_fermi_velocity_1e5_m_per_s": 2.62, "resistivity_times_mean_free_path_1e-16_ohm_m2": 43.6, "lowest_plasma_frequency_eV": 1.32, "highest_plasma_frequency_eV": 2.23, "resistivity_times_mean_free_path_along_best_axis_1e-16_ohm_m2": 32.1, "resistivity_times_mean_free_path_along_worst_axis_1e-16_ohm_m2": 66.4, "spin_polarisation_of_current_percent": -20}, "ground_state": {"method": "r²SCAN", "program": "dft", "energy_above_hull_meV_per_atom": 0, "magnetic_order": "ferromagnetic", "kind_of_order_is_decided_in_this_method": false}, "notes_on_the_results": {"notes": ["The plasma frequency is 2.23 eV along b, 1.71 along c and 1.32 along a, with a root mean square of 1.79.", "The resistivity times λ is 32.1 × 10⁻¹⁶ Ω m² along b, 44.2 along c and 66.4 along a, with a harmonic mean of 43.6.", "The mean plasma frequency is 1.13 eV for the majority spin and 1.39 eV for the minority spin, which add in squares. In these sums the two spins have 0.17 and 0.25 states per eV and atom, with root-mean-square velocities of 2.64 and 2.61 × 10⁵ m/s. With one relaxation time, the current's spin polarisation is 20%, in favour of the minority spin.", "The remaining notes are on the crystal's structure and ground state.", "Learned potentials relaxed some other structures of this formula and put them higher, and DFT didn't calculate them, so one may still be lower.", "The magnetic order is undecided, since the lowest states are too close to rank with confidence. DFT often gives a metal weak moments that the real one lacks, so this one's may not be real."]}, "run_times": {"this_property": ["r²SCAN single point with band energies, 8 runs (20 atoms, 216 k-points, spin-polarised): from 60 s (bands at 36 k-points) to 2.1 min (bands at 320 k-points) on 16 vCPUs (AMD EPYC), summing to 14 min.", "BoltzTraP2, band interpolation and Boltzmann transport, 4 runs (20 atoms, 18 bands): from 3 s (36 irreducible k-points) to 7 s (550 irreducible k-points) on 4 vCPUs (Intel Xeon), summing to 16 s.", "Together these used 3.6 vCPU-hours."]}}